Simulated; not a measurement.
{"material": "amorphous In₈₀Hf₂₀ oxide", "nominal_atomic_percent": {"Hf": 7.69, "In": 30.77, "O": 61.54}, "how_its_cells_were_made": "The learned potential PET-MAD-S 1.6 cooled 6 melts of about 98 atoms (starting temperature 3300 to 4400 K) at 74 to 290 K/ps, with its pressure corrected to DFT's, to 45% of their starting temperature, and then to 300 K in a few ps. VASP, in r²SCAN+rVV10 without spin, then relaxed each glass's atoms and volume at 0 K. Springs kept the hot anions from pairing. So fast a quench leaves more disorder than a real glass has, and the composition may really crystallise or unmix.", "cell": "Number 5 of 6. One cell's values scatter about the glass's.", "atoms_in_the_cell": {"Hf": 8, "In": 30, "O": 61}, "structure": {"method": "A learned potential's quench, last relaxed in r²SCAN+rVV10 by our DFT code.", "cubic_cell_side_angstrom": 10.935, "positions_angstrom": {"Hf": [[0.41, 9.02, 0.77], [9.31, 0.56, 0.22], [9.82, 9.53, 5.16], [0.62, 0.92, 7.8], [6.83, 4.79, 8.14], [5.94, 2.56, 6.0], [4.07, 1.6, 3.47], [2.96, 9.15, 9.31]], "In": [[8.04, 8.32, 1.01], [6.23, 10.38, 9.18], [4.18, 7.22, 4.69], [1.01, 6.64, 9.51], [6.7, 8.26, 7.03], [0.79, 1.35, 4.11], [4.57, 9.53, 1.04], [6.14, 1.79, 0.77], [9.29, 4.29, 5.02], [3.72, 1.59, 8.64], [2.31, 9.66, 3.71], [6.55, 10.2, 3.85], [5.76, 6.84, 10.44], [8.68, 4.58, 0.62], [10.09, 5.1, 7.75], [4.04, 10.17, 6.42], [9.82, 9.2, 8.59], [3.61, 5.24, 7.95], [8.28, 1.86, 3.35], [5.58, 4.39, 2.9], [2.01, 0.94, 0.57], [10.82, 6.77, 2.99], [2.11, 3.76, 5.72], [1.3, 7.17, 6.29], [2.84, 6.94, 1.66], [7.52, 7.07, 4.01], [8.63, 2.28, 8.91], [3.78, 4.06, 0.09], [0.94, 3.95, 2.47], [0.6, 3.46, 10.05]], "O": [[7.45, 6.35, 0.68], [7.56, 3.15, 4.78], [2.42, 0.65, 2.56], [0.91, 1.85, 6.11], [1.1, 7.09, 0.5], [2.17, 2.9, 3.83], [3.97, 8.38, 2.84], [5.51, 8.9, 5.34], [10.68, 7.2, 7.81], [3.89, 7.83, 10.74], [8.49, 10.91, 4.42], [9.38, 9.39, 10.69], [2.74, 8.54, 5.5], [6.81, 6.81, 8.47], [7.36, 0.97, 10.12], [7.83, 9.65, 8.06], [0.25, 4.89, 5.92], [5.86, 1.09, 4.48], [0.32, 10.37, 4.07], [2.45, 10.7, 7.88], [4.6, 3.28, 4.56], [4.55, 2.82, 1.87], [3.23, 0.29, 4.85], [4.75, 2.45, 10.2], [9.0, 5.78, 3.66], [7.3, 2.75, 7.47], [7.96, 0.66, 1.71], [10.61, 10.2, 6.86], [1.79, 5.76, 3.13], [1.36, 8.4, 2.47], [6.35, 8.96, 10.85], [4.46, 5.56, 1.4], [9.74, 2.53, 0.04], [2.26, 4.85, 9.67], [2.42, 9.81, 0.37], [0.83, 9.01, 9.56], [10.37, 5.22, 9.78], [2.98, 3.24, 7.5], [5.22, 0.22, 2.14], [10.22, 2.78, 3.62], [5.14, 0.96, 7.2], [9.93, 0.51, 9.08], [9.79, 8.32, 2.07], [5.05, 5.14, 9.47], [8.33, 5.19, 6.75], [4.84, 9.04, 8.06], [7.77, 4.05, 9.75], [6.89, 8.55, 2.73], [5.76, 6.01, 4.2], [10.86, 7.8, 4.88], [10.43, 5.06, 1.59], [2.95, 5.79, 5.95], [1.67, 1.6, 9.52], [4.31, 10.73, 9.99], [5.37, 4.37, 6.87], [1.87, 3.09, 0.81], [2.59, 7.31, 8.23], [0.1, 0.14, 1.09], [7.24, 3.4, 1.88], [8.19, 8.28, 5.54], [10.53, 2.93, 8.17]]}}, "density": {"method": "The volume that VASP's r²SCAN+rVV10 gave after the learned potential's quench.", "known_error": "It was 4% from the measured density (root mean square) in 45 oxide glasses and dense films.", "g_per_cm3": 7.43}, "thermal_conductivity": {"method": "Calculated by the harmonic theory of Allen and Feldman, in r²SCAN+rVV10 without spin, by our plane-wave PAW DFT code. That relaxed the cell's atoms again at its volume, to 0.003 eV/Å, and found its force constants by perturbation theory, at 500 eV and Γ. They were interpolated to 4×4×4 wavevectors, with the long-ranged forces of the Born charges. A mode's diffusivity sums its couplings to the others by the heat flux, and we gave that sum's delta function a Gaussian's standard deviation of 1 meV, which is four spacings of the lower half of the modes. The modes have Bose–Einstein statistics, and the structure is frozen at every temperature. Anharmonicity, the long free paths of sound waves, any electrons' heat and a film's interfaces are left out.", "known_error": "It usually reads low, and it failed its check on films. For about 55 bulk oxide glasses at room temperature, it gave a median 0.8 of the measured value, and 0.65 to 1.1 for eight in ten. About a quarter of those were measured as diffusivities, which we multiplied by our own heat capacities. For 19 oxide and nitride films the median was 0.8 too, but that range was 0.5 to 1.6, and it predicted the changes between one laboratory's films no better than assuming none. In–Zn and In–Ga–Zn oxides read 0.45 to 0.75, and no oxide of Hf or Zr could be checked. Other temperatures are nearly unchecked, and the cold values can be much lower still, as Si₃N₄'s was at 100 K.", "at_300_k_w_per_m_k": 0.792, "along_x_y_and_z_at_300_k_w_per_m_k": [0.816, 0.775, 0.786], "by_temperature_w_per_m_k": {"100 K": 0.434, "150 K": 0.575, "200 K": 0.676, "250 K": 0.745, "300 K": 0.792, "400 K": 0.85, "500 K": 0.881, "600 K": 0.899}}, "dielectric_response": {"method": "Perturbation theory in r²SCAN+rVV10 by our DFT code, on a shifted 2×2×2 mesh, with the ions' part from the harmonic modes at Γ. One soft mode can dominate that part in a cell.", "known_error": "These weren't themselves checked against measurements. In 356 oxide cells both constants were a median 2% above those of a method in VASP, whose static constant erred by about 25% against measured oxides. That one was 1.6 to 1.8 times too high for five of nine films with much La or Zr, and only 0.4 to 0.6 of the four highest measured constants, those of Nb₂O₅, SrTa₂O₆, LaLuO₃ and a bismuth borate.", "electronic_dielectric_constant": 4.4, "static_dielectric_constant": 17.3, "mean_born_charges_e": {"Hf": 4.88, "In": 3.27, "O": -2.25}}, "notes_on_the_results": {"remarks": ["2 of the 6 melts showed Bragg peaks at first, and ended amorphous only when cooled again, faster."]}, "run_times": ["r²SCAN+rVV10 relaxation, perturbation theory with a field and Allen–Feldman sums in our DFT code (99 atoms): 731 s on 16 vCPUs (AMD EPYC)."]}